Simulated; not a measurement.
{"series": "Adatoms on Mo(211)", "what_changes": "the adatom", "about": "These values are gathered from the members' own records, and the series may have further members that aren't given here. A pair of members is compared in the methods that have both. The methods disagree on it if two put it in opposite orders, each by more than any stated margin, and it's otherwise too close to tell if one is within that margin. Signs are counted likewise. A percentage is null where the mean size is within the margin. Agreement between methods doesn't show that they're right.", "quantities": [{"quantity": "barrier for hopping, in the easiest direction, in eV", "methods_and_checks": ["Plane-wave PAW in the DFT code. Sites and paths were searched on a learned potential that was corrected to each member's first method, and were converged in every semilocal one, while any hybrid's values are single points. A barrier for hopping is the highest saddle on the lowest route that was found from the adatom's lowest site to a copy of it, less that site's energy. On flat faces, mostly of metals, r²SCAN+rVV10's barriers have a median error of 26% against 87 measurements, which misses our mark of 20%."], "members": [{"member": "H", "note": "Its own record lists a doubt.", "r²SCAN+rVV10": 0.418, "PBEsol": 0.326, "RPBE": 0.383}, {"member": "B", "note": "Its own record lists a doubt.", "r²SCAN+rVV10": 0.873, "PBEsol": 0.851, "RPBE": 0.798}, {"member": "C", "note": "Its own record lists a doubt.", "r²SCAN+rVV10": 1.02, "PBEsol": 1.077, "RPBE": 0.889}, {"member": "N", "note": "Its own record lists a doubt.", "r²SCAN+rVV10": 0.655, "PBEsol": 0.659, "RPBE": 0.677}, {"member": "F", "note": "Its own record lists a doubt.", "r²SCAN+rVV10": 0.463, "PBEsol": 0.392, "RPBE": 0.284}, {"member": "Na", "note": "Its own record lists a doubt.", "r²SCAN+rVV10": 0.049, "PBEsol": 0.055, "RPBE": 0.052}, {"member": "Mg", "note": "Its own record lists a doubt.", "r²SCAN+rVV10": 0.228, "PBEsol": 0.219, "RPBE": 0.21}, {"member": "Al", "note": "Its own record lists a doubt.", "r²SCAN+rVV10": 0.452, "PBEsol": 0.424, "RPBE": 0.401}, {"member": "Si", "note": "Its own record lists a doubt.", "r²SCAN+rVV10": 0.614, "PBEsol": 0.574, "RPBE": 0.537}, {"member": "P", "note": "Its own record lists a doubt.", "r²SCAN+rVV10": 0.625, "PBEsol": 0.58, "RPBE": 0.534}, {"member": "S", "note": "Its own record lists a doubt.", "r²SCAN+rVV10": 0.321, "PBEsol": 0.355, "RPBE": 0.232}, {"member": "Cl", "note": "Its own record lists a doubt.", "r²SCAN+rVV10": 0.517, "PBEsol": 0.516, "RPBE": 0.381}, {"member": "Ti", "note": "Its own record lists a doubt.", "r²SCAN+rVV10": 0.401, "PBEsol": 0.417, "RPBE": 0.396}, {"member": "V", "note": "Its own record lists a doubt.", "r²SCAN+rVV10": 0.438, "PBEsol": 0.496, "RPBE": 0.454}, {"member": "Cr", "note": "Its own record lists a doubt.", "r²SCAN+rVV10": 0.281, "PBEsol": 0.379, "RPBE": 0.299}, {"member": "Mn", "note": "Its own record lists a doubt.", "r²SCAN+rVV10": 0.329, "PBEsol": 0.386, "RPBE": 0.327}, {"member": "Fe", "note": "Its own record lists a doubt.", "r²SCAN+rVV10": 0.497, "PBEsol": 0.486, "RPBE": 0.432}, {"member": "Co", "note": "Its own record lists a doubt.", "r²SCAN+rVV10": 0.395, "PBEsol": 0.562, "RPBE": 0.463}, {"member": "Ni", "note": "Its own record lists a doubt.", "r²SCAN+rVV10": 0.48, "PBEsol": 0.443, "RPBE": 0.382}, {"member": "Cu", "note": "Its own record lists a doubt.", "r²SCAN+rVV10": 0.349, "PBEsol": 0.324, "RPBE": 0.266}, {"member": "Zn", "note": "Its own record lists a doubt.", "r²SCAN+rVV10": 0.347, "PBEsol": 0.32, "RPBE": 0.265}, {"member": "Ga", "note": "Its own record lists a doubt.", "r²SCAN+rVV10": 0.405, "PBEsol": 0.379, "RPBE": 0.319}, {"member": "Ge", "note": "Its own record lists a doubt.", "r²SCAN+rVV10": 0.508, "PBEsol": 0.467, "RPBE": 0.415}, {"member": "Y", "note": "Its own record lists a doubt.", "r²SCAN+rVV10": 0.256, "PBEsol": 0.261, "RPBE": 0.241}, {"member": "Zr", "note": "Its own record lists a doubt.", "r²SCAN+rVV10": 0.407, "PBEsol": 0.413, "RPBE": 0.396}, {"member": "Nb", "note": "Its own record lists a doubt.", "r²SCAN+rVV10": 0.501, "PBEsol": 0.515, "RPBE": 0.493}, {"member": "Mo", "note": "Its own record lists a doubt.", "r²SCAN+rVV10": 0.624, "PBEsol": 0.636, "RPBE": 0.606}, {"member": "Ru", "note": "Its own record lists a doubt.", "r²SCAN+rVV10": 0.606, "PBEsol": 0.62, "RPBE": 0.568}, {"member": "Rh", "note": "Its own record lists a doubt.", "r²SCAN+rVV10": 0.469, "PBEsol": 0.447, "RPBE": 0.388}, {"member": "Pd", "note": "Its own record lists a doubt.", "r²SCAN+rVV10": 0.302, "PBEsol": 0.293, "RPBE": 0.238}, {"member": "Ag", "note": "Its own record lists a doubt.", "r²SCAN+rVV10": 0.218, "PBEsol": 0.211, "RPBE": 0.169}, {"member": "In", "note": "Its own record lists a doubt.", "r²SCAN+rVV10": 0.279, "PBEsol": 0.273, "RPBE": 0.215}, {"member": "Sn", "note": "Its own record lists a doubt.", "r²SCAN+rVV10": 0.399, "PBEsol": 0.379, "RPBE": 0.326}, {"member": "Sb", "note": "Its own record lists a doubt.", "r²SCAN+rVV10": 0.528, "PBEsol": 0.493, "RPBE": 0.442}, {"member": "Hf", "note": "Its own record lists a doubt.", "r²SCAN+rVV10": 0.431, "PBEsol": 0.438, "RPBE": 0.42}, {"member": "Ta", "note": "Its own record lists a doubt.", "r²SCAN+rVV10": 0.525, "PBEsol": 0.538, "RPBE": 0.518}, {"member": "W", "note": "Its own record lists a doubt, and the adatom is only metastable on the surface. A rearranged structure has an adsorption energy of -7.21 eV in r²SCAN+rVV10.", "r²SCAN+rVV10": 0.651, "PBEsol": 0.664, "RPBE": 0.638}, {"member": "Re", "note": "Its own record lists a doubt, and the adatom is only metastable on the surface. A rearranged structure has an adsorption energy of -7.01 eV in r²SCAN+rVV10.", "r²SCAN+rVV10": 0.784, "PBEsol": 0.771, "RPBE": 0.738}, {"member": "Os", "note": "Its own record lists a doubt, and the adatom is only metastable on the surface.", "r²SCAN+rVV10": 0.776, "PBEsol": 0.758, "RPBE": 0.709}, {"member": "Ir", "note": "Its own record lists a doubt.", "r²SCAN+rVV10": 0.631, "PBEsol": 0.592, "RPBE": 0.524}, {"member": "Pt", "note": "Its own record lists a doubt.", "r²SCAN+rVV10": 0.42, "PBEsol": 0.398, "RPBE": 0.326}, {"member": "Au", "note": "Its own record lists a doubt.", "r²SCAN+rVV10": 0.26, "PBEsol": 0.247, "RPBE": 0.19}, {"member": "Pb", "note": "Its own record lists a doubt.", "r²SCAN+rVV10": 0.282, "PBEsol": 0.274, "RPBE": 0.222}, {"member": "Bi", "note": "Its own record lists a doubt.", "r²SCAN+rVV10": 0.44, "PBEsol": 0.413, "RPBE": 0.365}], "agreement": {"margin": 0.02, "all methods": {"on_each_member's_sign": {"agree": 44, "disagree": 0}, "on_each_pair's_order": {"agree": 774, "disagree": 53, "too_close_to_tell": 119}}, "PBEsol against r²SCAN+rVV10": {"on_each_member's_sign": {"agree": 44, "disagree": 0}, "on_each_pair's_order": {"agree": 809, "disagree": 34, "too_close_to_tell": 103}, "mean_difference": -0.00302, "mean_absolute_difference_as_percent_of_the_mean_size": 6.3, "mean_absolute_difference_in_changes_between_members_as_percent_of_their_mean_size": 21.1}, "RPBE against r²SCAN+rVV10": {"on_each_member's_sign": {"agree": 44, "disagree": 0}, "on_each_pair's_order": {"agree": 791, "disagree": 39, "too_close_to_tell": 116}, "mean_difference": -0.0529, "mean_absolute_difference_as_percent_of_the_mean_size": 12.6, "mean_absolute_difference_in_changes_between_members_as_percent_of_their_mean_size": 26.4}}}, {"quantity": "barrier for hopping, in any other direction, in eV", "methods_and_checks": ["Plane-wave PAW in the DFT code. Sites and paths were searched on a learned potential that was corrected to each member's first method, and were converged in every semilocal one, while any hybrid's values are single points. A barrier for hopping is the highest saddle on the lowest route that was found from the adatom's lowest site to a copy of it, less that site's energy. On flat faces, mostly of metals, r²SCAN+rVV10's barriers have a median error of 26% against 87 measurements, which misses our mark of 20%."], "members": [{"member": "H", "note": "Its own record lists a doubt.", "r²SCAN+rVV10": 0.489, "PBEsol": 0.4, "RPBE": 0.481}, {"member": "B", "note": "Its own record lists a doubt.", "r²SCAN+rVV10": 1.915, "PBEsol": 1.883, "RPBE": 1.685}, {"member": "C", "note": "Its own record lists a doubt.", "r²SCAN+rVV10": 1.024, "PBEsol": 1.144, "RPBE": 0.95}, {"member": "N", "note": "Its own record lists a doubt.", "r²SCAN+rVV10": 1.11, "PBEsol": 1.106, "RPBE": 1.034}, {"member": "F", "note": "Its own record lists a doubt.", "r²SCAN+rVV10": 1.146, "PBEsol": 1.102, "RPBE": 1.118}, {"member": "Na", "note": "Its own record lists a doubt.", "r²SCAN+rVV10": 0.53, "PBEsol": 0.526, "RPBE": 0.487}, {"member": "Mg", "note": "Its own record lists a doubt.", "r²SCAN+rVV10": 1.195, "PBEsol": 1.154, "RPBE": 1.031}, {"member": "Al", "note": "Its own record lists a doubt.", "r²SCAN+rVV10": 1.881, "PBEsol": 1.831, "RPBE": 1.66}, {"member": "Si", "note": "Its own record lists a doubt.", "r²SCAN+rVV10": 1.968, "PBEsol": 1.982, "RPBE": 1.742}, {"member": "P", "note": "Its own record lists a doubt.", "r²SCAN+rVV10": 1.345, "PBEsol": 1.427, "RPBE": 1.13}, {"member": "S", "note": "Its own record lists a doubt.", "r²SCAN+rVV10": 0.375, "PBEsol": 0.425, "RPBE": 0.359}, {"member": "Cl", "note": "Its own record lists a doubt.", "r²SCAN+rVV10": 0.69, "PBEsol": 0.63, "RPBE": 0.748}, {"member": "Ti", "note": "Its own record lists a doubt.", "r²SCAN+rVV10": 2.069, "PBEsol": 2.232, "RPBE": 2.047}, {"member": "V", "note": "Its own record lists a doubt.", "r²SCAN+rVV10": 1.868, "PBEsol": 2.122, "RPBE": 1.846}, {"member": "Cr", "note": "Its own record lists a doubt.", "PBEsol": 1.618, "RPBE": 1.281}, {"member": "Mn", "note": "Its own record lists a doubt.", "r²SCAN+rVV10": 1.438, "PBEsol": 1.592}, {"member": "Co", "note": "Its own record lists a doubt.", "r²SCAN+rVV10": 1.447, "PBEsol": 1.658, "RPBE": 1.317}, {"member": "Ni", "note": "Its own record lists a doubt.", "r²SCAN+rVV10": 1.449, "PBEsol": 1.443, "RPBE": 1.174}, {"member": "Cu", "note": "Its own record lists a doubt.", "r²SCAN+rVV10": 1.128, "PBEsol": 1.113, "RPBE": 0.838}, {"member": "Zn", "note": "Its own record lists a doubt.", "r²SCAN+rVV10": 1.123, "PBEsol": 1.079, "RPBE": 0.793}, {"member": "Ga", "note": "Its own record lists a doubt.", "r²SCAN+rVV10": 1.594, "PBEsol": 1.543, "RPBE": 1.279}, {"member": "Ge", "note": "Its own record lists a doubt.", "r²SCAN+rVV10": 1.736, "PBEsol": 1.735, "RPBE": 1.474}, {"member": "Y", "note": "Its own record lists a doubt.", "r²SCAN+rVV10": 1.971, "PBEsol": 1.998, "RPBE": 1.825}, {"member": "Zr", "note": "Its own record lists a doubt.", "r²SCAN+rVV10": 2.481, "PBEsol": 2.482, "RPBE": 2.297}, {"member": "Nb", "note": "Its own record lists a doubt.", "r²SCAN+rVV10": 2.486, "PBEsol": 2.513, "RPBE": 2.286}, {"member": "Mo", "note": "Its own record lists a doubt.", "r²SCAN+rVV10": 2.297, "PBEsol": 2.361, "RPBE": 2.087}, {"member": "Ru", "note": "Its own record lists a doubt.", "r²SCAN+rVV10": 1.795, "PBEsol": 1.91, "RPBE": 1.601}, {"member": "Rh", "note": "Its own record lists a doubt.", "r²SCAN+rVV10": 1.612, "PBEsol": 1.661, "RPBE": 1.353}, {"member": "Pd", "note": "Its own record lists a doubt.", "r²SCAN+rVV10": 1.28, "PBEsol": 1.324, "RPBE": 1.023}, {"member": "Ag", "note": "Its own record lists a doubt.", "r²SCAN+rVV10": 0.878, "PBEsol": 0.895, "RPBE": 0.609}, {"member": "In", "note": "Its own record lists a doubt.", "r²SCAN+rVV10": 1.361, "PBEsol": 1.33, "RPBE": 1.029}, {"member": "Sn", "note": "Its own record lists a doubt.", "r²SCAN+rVV10": 1.696, "PBEsol": 1.69, "RPBE": 1.415}, {"member": "Sb", "note": "Its own record lists a doubt.", "r²SCAN+rVV10": 1.571, "PBEsol": 1.607, "RPBE": 1.324}, {"member": "Hf", "note": "Its own record lists a doubt.", "r²SCAN+rVV10": 2.652, "PBEsol": 2.577, "RPBE": 2.366}, {"member": "Ta", "note": "Its own record lists a doubt.", "r²SCAN+rVV10": 2.81, "PBEsol": 2.79, "RPBE": 2.547}, {"member": "W", "note": "Its own record lists a doubt, and the adatom is only metastable on the surface. A rearranged structure has an adsorption energy of -7.21 eV in r²SCAN+rVV10.", "r²SCAN+rVV10": 2.727, "PBEsol": 2.745, "RPBE": 2.451}, {"member": "Re", "note": "Its own record lists a doubt, and the adatom is only metastable on the surface. A rearranged structure has an adsorption energy of -7.01 eV in r²SCAN+rVV10.", "r²SCAN+rVV10": 2.391, "PBEsol": 2.535, "RPBE": 2.154}, {"member": "Os", "note": "Its own record lists a doubt, and the adatom is only metastable on the surface.", "r²SCAN+rVV10": 2.076, "PBEsol": 2.202, "RPBE": 1.836}, {"member": "Ir", "note": "Its own record lists a doubt.", "r²SCAN+rVV10": 1.72, "PBEsol": 1.777, "RPBE": 1.395}, {"member": "Pt", "note": "Its own record lists a doubt.", "r²SCAN+rVV10": 1.218, "PBEsol": 1.286, "RPBE": 0.915}, {"member": "Pb", "note": "Its own record lists a doubt.", "r²SCAN+rVV10": 1.419, "PBEsol": 1.435, "RPBE": 1.163}, {"member": "Bi", "note": "Its own record lists a doubt.", "r²SCAN+rVV10": 1.453, "PBEsol": 1.493, "RPBE": 1.222}], "agreement": {"margin": 0.02, "all methods": {"on_each_member's_sign": {"agree": 42, "disagree": 0}, "on_each_pair's_order": {"agree": 798, "disagree": 25, "too_close_to_tell": 37}}, "r²SCAN+rVV10 against PBEsol": {"on_each_member's_sign": {"agree": 41, "disagree": 0}, "on_each_pair's_order": {"agree": 778, "disagree": 16, "too_close_to_tell": 26}, "mean_difference": -0.0323, "mean_absolute_difference_as_percent_of_the_mean_size": 3.7, "mean_absolute_difference_in_changes_between_members_as_percent_of_their_mean_size": 12.0}, "RPBE against PBEsol": {"on_each_member's_sign": {"agree": 41, "disagree": 0}, "on_each_pair's_order": {"agree": 780, "disagree": 16, "too_close_to_tell": 24}, "mean_difference": -0.229, "mean_absolute_difference_as_percent_of_the_mean_size": 14.7, "mean_absolute_difference_in_changes_between_members_as_percent_of_their_mean_size": 17.3}}}, {"quantity": "adsorption energy, in eV", "methods_and_checks": ["Plane-wave PAW in the DFT code. Sites and paths were searched on a learned potential that was corrected to each member's first method, and were converged in every semilocal one, while any hybrid's values are single points. An adsorption energy is from the clean slab and the free atom, and is negative where the atom binds. Against 26 measured adsorption energies of metal atoms, nearly all on metals, r²SCAN+rVV10's median error is 26% (0.53 eV; always guessing the measured median gives 15%), and it binds too strongly in 21. That misses our mark of 10%."], "members": [{"member": "H", "note": "Its own record lists a doubt.", "r²SCAN+rVV10": -3.24, "PBEsol": -3.209, "RPBE": -2.977}, {"member": "B", "note": "Its own record lists a doubt.", "r²SCAN+rVV10": -6.427, "PBEsol": -6.748, "RPBE": -5.884}, {"member": "C", "note": "Its own record lists a doubt.", "r²SCAN+rVV10": -7.509, "PBEsol": -8.107, "RPBE": -7.13}, {"member": "N", "note": "Its own record lists a doubt.", "r²SCAN+rVV10": -6.43, "PBEsol": -7.084, "RPBE": -6.222}, {"member": "F", "note": "Its own record lists a doubt.", "r²SCAN+rVV10": -5.812, "PBEsol": -5.993, "RPBE": -5.358}, {"member": "Na", "note": "Its own record lists a doubt.", "r²SCAN+rVV10": -2.154, "PBEsol": -2.108, "RPBE": -1.769}, {"member": "Mg", "note": "Its own record lists a doubt.", "r²SCAN+rVV10": -2.68, "PBEsol": -2.569, "RPBE": -2.003}, {"member": "Al", "note": "Its own record lists a doubt.", "r²SCAN+rVV10": -4.862, "PBEsol": -4.867, "RPBE": -4.106}, {"member": "Si", "note": "Its own record lists a doubt.", "r²SCAN+rVV10": -6.357, "PBEsol": -6.501, "RPBE": -5.596}, {"member": "P", "note": "Its own record lists a doubt.", "r²SCAN+rVV10": -6.141, "PBEsol": -6.417, "RPBE": -5.444}, {"member": "S", "note": "Its own record lists a doubt.", "r²SCAN+rVV10": -6.233, "PBEsol": -6.458, "RPBE": -5.521}, {"member": "Cl", "note": "Its own record lists a doubt.", "r²SCAN+rVV10": -4.871, "PBEsol": -4.86, "RPBE": -4.245}, {"member": "Ti", "note": "Its own record lists a doubt.", "r²SCAN+rVV10": -5.146, "PBEsol": -6.117, "RPBE": -5.021}, {"member": "V", "note": "Its own record lists a doubt.", "r²SCAN+rVV10": -4.597, "PBEsol": -5.478, "RPBE": -4.389}, {"member": "Cr", "note": "Its own record lists a doubt.", "r²SCAN+rVV10": -3.391, "PBEsol": -3.831, "RPBE": -2.988}, {"member": "Mn", "note": "Its own record lists a doubt.", "r²SCAN+rVV10": -3.721, "PBEsol": -4.155, "RPBE": -3.185}, {"member": "Fe", "note": "Its own record lists a doubt.", "r²SCAN+rVV10": -4.592, "PBEsol": -5.225, "RPBE": -4.023}, {"member": "Co", "note": "Its own record lists a doubt.", "r²SCAN+rVV10": -4.574, "PBEsol": -5.537, "RPBE": -4.159}, {"member": "Ni", "note": "Its own record lists a doubt.", "r²SCAN+rVV10": -4.862, "PBEsol": -5.606, "RPBE": -4.385}, {"member": "Cu", "note": "Its own record lists a doubt.", "r²SCAN+rVV10": -4.184, "PBEsol": -4.171, "RPBE": -3.255}, {"member": "Zn", "note": "Its own record lists a doubt.", "r²SCAN+rVV10": -2.385, "PBEsol": -2.277, "RPBE": -1.464}, {"member": "Ga", "note": "Its own record lists a doubt.", "r²SCAN+rVV10": -4.389, "PBEsol": -4.392, "RPBE": -3.475}, {"member": "Ge", "note": "Its own record lists a doubt.", "r²SCAN+rVV10": -5.792, "PBEsol": -5.89, "RPBE": -4.895}, {"member": "Y", "note": "Its own record lists a doubt.", "r²SCAN+rVV10": -5.533, "PBEsol": -5.807, "RPBE": -4.774}, {"member": "Zr", "note": "Its own record lists a doubt.", "r²SCAN+rVV10": -6.46, "PBEsol": -7.292, "RPBE": -6.057}, {"member": "Nb", "note": "Its own record lists a doubt.", "r²SCAN+rVV10": -6.401, "PBEsol": -7.333, "RPBE": -6.048}, {"member": "Mo", "note": "Its own record lists a doubt.", "r²SCAN+rVV10": -5.052, "PBEsol": -6.237, "RPBE": -4.872}, {"member": "Ru", "note": "Its own record lists a doubt.", "r²SCAN+rVV10": -6.278, "PBEsol": -7.361, "RPBE": -5.79}, {"member": "Rh", "note": "Its own record lists a doubt.", "r²SCAN+rVV10": -6.163, "PBEsol": -7.036, "RPBE": -5.562}, {"member": "Pd", "note": "Its own record lists a doubt.", "r²SCAN+rVV10": -5.119, "PBEsol": -5.177, "RPBE": -3.996}, {"member": "Ag", "note": "Its own record lists a doubt.", "r²SCAN+rVV10": -3.387, "PBEsol": -3.384, "RPBE": -2.456}, {"member": "In", "note": "Its own record lists a doubt.", "r²SCAN+rVV10": -3.963, "PBEsol": -3.945, "RPBE": -3.022}, {"member": "Sn", "note": "Its own record lists a doubt.", "r²SCAN+rVV10": -5.304, "PBEsol": -5.37, "RPBE": -4.377}, {"member": "Sb", "note": "Its own record lists a doubt.", "r²SCAN+rVV10": -5.331, "PBEsol": -5.504, "RPBE": -4.473}, {"member": "Hf", "note": "Its own record lists a doubt.", "r²SCAN+rVV10": -6.876, "PBEsol": -7.327, "RPBE": -6.054}, {"member": "Ta", "note": "Its own record lists a doubt.", "r²SCAN+rVV10": -7.558, "PBEsol": -8.265, "RPBE": -6.822}, {"member": "W", "note": "Its own record lists a doubt, and the adatom is only metastable on the surface. A rearranged structure has an adsorption energy of -7.21 eV in r²SCAN+rVV10.", "r²SCAN+rVV10": -6.768, "PBEsol": -7.714, "RPBE": -6.305}, {"member": "Re", "note": "Its own record lists a doubt, and the adatom is only metastable on the surface. A rearranged structure has an adsorption energy of -7.01 eV in r²SCAN+rVV10.", "r²SCAN+rVV10": -6.658, "PBEsol": -7.541, "RPBE": -5.956}, {"member": "Os", "note": "Its own record lists a doubt, and the adatom is only metastable on the surface.", "r²SCAN+rVV10": -7.538, "PBEsol": -8.467, "RPBE": -6.825}, {"member": "Ir", "note": "Its own record lists a doubt.", "r²SCAN+rVV10": -7.609, "PBEsol": -8.399, "RPBE": -6.79}, {"member": "Pt", "note": "Its own record lists a doubt.", "r²SCAN+rVV10": -6.984, "PBEsol": -7.271, "RPBE": -5.903}, {"member": "Au", "note": "Its own record lists a doubt.", "r²SCAN+rVV10": -4.504, "PBEsol": -4.467, "RPBE": -3.373}, {"member": "Pb", "note": "Its own record lists a doubt.", "r²SCAN+rVV10": -4.732, "PBEsol": -4.868, "RPBE": -3.892}, {"member": "Bi", "note": "Its own record lists a doubt.", "r²SCAN+rVV10": -4.809, "PBEsol": -5.07, "RPBE": -4.055}], "agreement": {"margin": 0.02, "all methods": {"on_each_member's_sign": {"agree": 44, "disagree": 0}, "on_each_pair's_order": {"agree": 855, "disagree": 74, "too_close_to_tell": 17}}, "PBEsol against r²SCAN+rVV10": {"on_each_member's_sign": {"agree": 44, "disagree": 0}, "on_each_pair's_order": {"agree": 875, "disagree": 58, "too_close_to_tell": 13}, "mean_difference": -0.41, "mean_absolute_difference_as_percent_of_the_mean_size": 8.1, "mean_absolute_difference_in_changes_between_members_as_percent_of_their_mean_size": 27.9}, "RPBE against r²SCAN+rVV10": {"on_each_member's_sign": {"agree": 44, "disagree": 0}, "on_each_pair's_order": {"agree": 882, "disagree": 47, "too_close_to_tell": 17}, "mean_difference": 0.647, "mean_absolute_difference_as_percent_of_the_mean_size": 12.2, "mean_absolute_difference_in_changes_between_members_as_percent_of_their_mean_size": 18.7}}}, {"quantity": "barrier for exchange with a surface atom, in eV", "methods_and_checks": ["Plane-wave PAW in the DFT code. Sites and paths were searched on a learned potential that was corrected to each member's first method, and were converged in every semilocal one, while any hybrid's values are single points. In an exchange the adatom takes a surface atom's place, and that atom becomes the adatom. On flat faces, mostly of metals, r²SCAN+rVV10's barriers have a median error of 26% against 87 measurements, which misses our mark of 20%."], "members": [{"member": "Al", "note": "Its own record lists a doubt.", "r²SCAN+rVV10": 1.746, "PBEsol": 1.653, "RPBE": 1.528}, {"member": "Si", "note": "Its own record lists a doubt.", "r²SCAN+rVV10": 1.77, "PBEsol": 1.68, "RPBE": 1.559}, {"member": "Ti", "note": "Its own record lists a doubt.", "r²SCAN+rVV10": 1.423, "PBEsol": 1.331, "RPBE": 1.243}, {"member": "V", "note": "Its own record lists a doubt.", "r²SCAN+rVV10": 1.341, "PBEsol": 1.074, "RPBE": 1.035}, {"member": "Cr", "note": "Its own record lists a doubt.", "PBEsol": 1.176, "RPBE": 1.364}, {"member": "Mn", "note": "Its own record lists a doubt.", "r²SCAN+rVV10": 1.734, "PBEsol": 1.386, "RPBE": 1.444}, {"member": "Fe", "note": "Its own record lists a doubt.", "r²SCAN+rVV10": 1.626, "PBEsol": 1.365, "RPBE": 1.367}, {"member": "Co", "note": "Its own record lists a doubt.", "r²SCAN+rVV10": 1.593, "PBEsol": 1.397, "RPBE": 1.344}, {"member": "Ni", "note": "Its own record lists a doubt.", "r²SCAN+rVV10": 1.599, "PBEsol": 1.548, "RPBE": 1.458}, {"member": "Cu", "note": "Its own record lists a doubt.", "r²SCAN+rVV10": 1.732, "PBEsol": 1.655, "RPBE": 1.542}, {"member": "Zn", "note": "Its own record lists a doubt.", "r²SCAN+rVV10": 1.687, "PBEsol": 1.607, "RPBE": 1.494}, {"member": "Ga", "note": "Its own record lists a doubt.", "r²SCAN+rVV10": 1.726, "PBEsol": 1.644, "RPBE": 1.529}, {"member": "Ge", "note": "Its own record lists a doubt.", "r²SCAN+rVV10": 1.79, "PBEsol": 1.705, "RPBE": 1.584}, {"member": "Y", "note": "Its own record lists a doubt.", "r²SCAN+rVV10": 1.848, "PBEsol": 1.765, "RPBE": 1.607}, {"member": "Zr", "note": "Its own record lists a doubt.", "r²SCAN+rVV10": 1.571, "PBEsol": 1.48, "RPBE": 1.37}, {"member": "Nb", "note": "Its own record lists a doubt.", "r²SCAN+rVV10": 1.321, "PBEsol": 1.248, "RPBE": 1.153}, {"member": "Mo", "note": "Its own record lists a doubt.", "r²SCAN+rVV10": 1.249, "PBEsol": 1.199, "RPBE": 1.103}, {"member": "Ru", "note": "Its own record lists a doubt.", "r²SCAN+rVV10": 1.411, "PBEsol": 1.36, "RPBE": 1.301}, {"member": "Rh", "note": "Its own record lists a doubt.", "r²SCAN+rVV10": 1.529, "PBEsol": 1.471, "RPBE": 1.408}, {"member": "Pd", "note": "Its own record lists a doubt.", "r²SCAN+rVV10": 1.706, "PBEsol": 1.657, "RPBE": 1.561}, {"member": "In", "note": "Its own record lists a doubt.", "r²SCAN+rVV10": 1.721, "PBEsol": 1.648, "RPBE": 1.539}, {"member": "Sn", "note": "Its own record lists a doubt.", "r²SCAN+rVV10": 1.743, "PBEsol": 1.673, "RPBE": 1.548}, {"member": "Sb", "note": "Its own record lists a doubt.", "r²SCAN+rVV10": 1.728, "PBEsol": 1.665, "RPBE": 1.527}, {"member": "Hf", "note": "Its own record lists a doubt.", "r²SCAN+rVV10": 1.568, "PBEsol": 1.507, "RPBE": 1.408}, {"member": "Ta", "note": "Its own record lists a doubt.", "r²SCAN+rVV10": 1.334, "PBEsol": 1.281, "RPBE": 1.174}, {"member": "W", "note": "Its own record lists a doubt, and the adatom is only metastable on the surface. A rearranged structure has an adsorption energy of -7.21 eV in r²SCAN+rVV10.", "r²SCAN+rVV10": 1.263, "PBEsol": 1.215, "RPBE": 1.115}, {"member": "Re", "note": "Its own record lists a doubt, and the adatom is only metastable on the surface. A rearranged structure has an adsorption energy of -7.01 eV in r²SCAN+rVV10.", "r²SCAN+rVV10": 1.255, "PBEsol": 1.207, "RPBE": 1.127}, {"member": "Os", "note": "Its own record lists a doubt, and the adatom is only metastable on the surface.", "r²SCAN+rVV10": 1.292, "PBEsol": 1.274, "RPBE": 1.194}, {"member": "Ir", "note": "Its own record lists a doubt.", "r²SCAN+rVV10": 1.394, "PBEsol": 1.349, "RPBE": 1.254}, {"member": "Pt", "note": "Its own record lists a doubt.", "r²SCAN+rVV10": 1.483, "PBEsol": 1.452, "RPBE": 1.36}, {"member": "Pb", "note": "Its own record lists a doubt.", "r²SCAN+rVV10": 1.775, "PBEsol": 1.716, "RPBE": 1.593}, {"member": "Bi", "note": "Its own record lists a doubt.", "r²SCAN+rVV10": 1.749, "PBEsol": 1.713, "RPBE": 1.557}], "agreement": {"margin": 0.02, "all methods": {"on_each_member's_sign": {"agree": 32, "disagree": 0}, "on_each_pair's_order": {"agree": 396, "disagree": 35, "too_close_to_tell": 65}}, "RPBE against PBEsol": {"on_each_member's_sign": {"agree": 32, "disagree": 0}, "on_each_pair's_order": {"agree": 426, "disagree": 14, "too_close_to_tell": 56}, "mean_difference": -0.0847, "mean_absolute_difference_as_percent_of_the_mean_size": 6.8, "mean_absolute_difference_in_changes_between_members_as_percent_of_their_mean_size": 25.6}, "r²SCAN+rVV10 against PBEsol": {"on_each_member's_sign": {"agree": 31, "disagree": 0}, "on_each_pair's_order": {"agree": 387, "disagree": 23, "too_close_to_tell": 55}, "mean_difference": 0.0897, "mean_absolute_difference_as_percent_of_the_mean_size": 6.1, "mean_absolute_difference_in_changes_between_members_as_percent_of_their_mean_size": 29.5}}}]}